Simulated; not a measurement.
{"formula": "PtAu5Zn8", "space_group": "I-4", "property": "Mössbauer parameters", "of": {"nucleus": "197Au"}, "method": {"name": "r²SCAN", "program": "dft", "known_error": "Those of linear gold(I) were 11 to 38% too small, and those of square-planar gold(III) up to 1.9 mm/s off, most of all where the measured one is near zero."}, "notes": ["Spin–orbit coupling is left out, which can move the gradients at and beside Pt and Au. In our tests it moved some heavy elements' by next to nothing, and Bi's in Bi₂Se₃ by over half.", "The line was fitted to shifts from −1.47 to +2.45 mm/s, so one outside that range may be further off."], "caution": "Some of these results are doubtful; see the notes after them.", "values": {"sites": {"Au1": {"isomer_shift_mm_per_s": null, "quadrupole_splitting_mm_per_s": 0.74, "Vzz_1e21_V_per_m2": 6.95, "asymmetry": 0, "Vzz_axis": "along c"}, "Au2": {"isomer_shift_mm_per_s": null, "quadrupole_splitting_mm_per_s": 0.85, "Vzz_1e21_V_per_m2": 7.79, "asymmetry": 0.43, "Vzz_axis": "at 49° to its shortest bond (to Zn)"}}}, "structure": {"cell": {"a": 7.446, "c": 8.198}, "sites": [["Pt", "2a", 0, 0, 0], ["Au", "2c", 0, 0.5, 0.25], ["Au", "8g", 0.1203, 0.2221, 0.5877], ["Zn", "8g", 0.0711, 0.3274, 0.9205], ["Zn", "8g", 0.0958, 0.1678, 0.2572]], "relaxed_in": "r²SCAN", "starting_structure": "a calculated one from the Alexandria database"}, "ground_state": {"method": "r²SCAN", "program": "dft", "energy_above_hull_meV_per_atom": 82, "magnetic_order": "none"}, "notes_on_the_results": {"notes": ["The parameters are for atoms at rest. Velocities are for the γ ray of 77.3 keV. The splitting has the sign of eQVzz, for the ground level's tabulated quadrupole moment Q of +547 mb (Stone, IAEA, INDC(NDS)-0833, 2021). A site's number counts its element's sites in the structure's order.", "At Au1 the isomer shift comes out as +4.85 mm/s.", "At Au1, a coarser mesh of k-points changes the quadrupole splitting by 0.07 mm/s.", "At Au2 the isomer shift comes out as +3.24 mm/s.", "At Au2, a coarser mesh of k-points changes the quadrupole splitting by 0.05 mm/s.", "By Löwdin's projections in the DFT code, Au1's d orbitals hold 9.82 electrons, and dxy + dx²−y² − (dxz + dyz)/2 − dz² is −0.03, with z along the axis of Vzz; Au2's d orbitals hold 9.78 electrons, and dxy + dx²−y² − (dxz + dyz)/2 − dz² is −0.01, with z along the axis of Vzz. These counts move charge from anions to cations, so they compare only between sites with like neighbours, and to about 0.03 electron. A positive imbalance makes Vzz more positive, but uneven p orbitals, which aren't counted, often outweigh it.", "The isomer shift is against a source in Pt, from the density at the nucleus by a straight line that is fitted to the measured shifts of 12 sites. It misses those by nearly a fifth of their range, so the shift isn't given as a value."]}, "run_times": {"this_property": ["r²SCAN single point with electric field gradients (14 atoms, 864 k-points): 2.3 min on 4 vCPUs (Intel Xeon).", "r²SCAN single point with electric field gradients on a coarser k-mesh as a check (14 atoms, 384 k-points): 39 s on 4 vCPUs (Intel Xeon).", "r²SCAN single point (14 atoms, 384 k-points): 26 s on 16 vCPUs (Intel Xeon).", "Together these used 19 vCPU-minutes."]}}